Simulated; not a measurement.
{"what": "the Ge 2p and Si 2p XPS lines at a defect", "defect": "a vacancy of Ge", "place": "6.3 Å into the Si₀.₇₅Ge₀.₂₅ from interface 1, strained Si₀.₇₅Ge₀.₂₅(001) under SiO₂", "stack": "SiO₂ on strained Si₀.₇₅Ge₀.₂₅(001)", "series": ["XPS lines: the Ge vacancy in a stack of SiO₂ on strained Si₀.₇₅Ge₀.₂₅(001), by its depth at interface 1, strained Si₀.₇₅Ge₀.₂₅(001) under SiO₂"], "model": "The clean cell has 208 atoms and is 10.9 × 10.9 Å in the plane. It repeats 18 Å of Si₀.₇₅Ge₀.₂₅ and 12 Å of amorphous SiO₂, with no vacuum. In the plane the Si₀.₇₅Ge₀.₂₅ has r²SCAN's lattice constant of Si (a = 5.444 Å). The alloy is ordered, but its atoms that bond to the film's anions are all Si, and so are those that bear H. Its band edges are those of a 16-atom cell of another order, which in r²SCAN lay within 0.06 eV (about 10% of the gap) of the mean of six random 64-atom ones. The film is one small, fully bonded network of about 2.2 g/cm³, which stands in for the glass. The channel's atoms with one, two and three bonds to O number 2, 5 and 2 at interface 1, and 2, 5 and 0 at interface 2. The cell has the bonds of a model of SiO₂ on Si(001). That is one of 48 networks that were annealed by switching bonds under a model of springs, with six H atoms on chosen sorts of site. The learned potential PET-MAD relaxed the lowest, and r²SCAN chose among eight for a low energy, a clean gap, a small field in the channel and a usual density. The cell was aged until 47 anneals and pushes with PET-MAD proposed nothing that r²SCAN put 0.01 eV lower. r²SCAN then relaxed its atoms and its period. A real interface has many local structures, and this is only one. The disorder of so small a cell leaves a built-in field of about 0.5 V/nm in the film, in HSE06, which shifts its levels with depth. The alloy's order has two planes of pure Si and two of half Ge in turn, which a trend with depth will follow. The three planes beside interface 2 have no Ge.", "method": "XPS binding energies by ΔSCF in VASP 6.6.1, with plane waves to 420 eV and PAW potentials, in the screened hybrid HSE06, the meta-GGA r²SCAN and the GGA PBEsol, each self-consistent. A binding energy is the total energy with one core electron taken from one atom, less the ground state's, with the atoms held. The valence electrons relax about the hole. The hole is spherical and has no spin, and the other core electrons are frozen, so there are no multiplets, spin–orbit splittings, satellites or widths. The structures were relaxed beforehand in our DFT code's HSE06. The runs have the one k-point (¼, ¼, ¼). The electron leaves the cell, and the hole's periodic images are removed by this study's own solution of Komsa and Pasquarello's model, with the layers' calculated optical permittivities. That leaves a lone hole at its nearest interface, with the thick layer on each side going on for ever, and with any layer of under 8.5 Å between them as it is. No layer has free carriers. The defect has the lowest form that a search found near its site, from starts that were built by rule or proposed by learned potentials. It's named as it was built, and its bonds show what it became. Only a few of the added and near atoms have a hole. Most near ones were picked for a bond to an added atom or for the largest change of their potential in our DFT code, so they aren't typical. Each charge has the spin that a search for lower electronic states found in our DFT code, and keeps it with the hole. Of the charges that stayed at the defect, those given are up to three that HSE06 has lowest as the Fermi level crosses the gap of Si₀.₇₅Ge₀.₂₅, with the one at its top, and the neutral one of a bare O vacancy. None under −4 was tried, and those over +4 only for some impurities and added protons. The defect's own images are removed by that model too, with static permittivities, and its cell is lined up with the clean stack at the far atoms. The PAW files are Ge_d_GW, H, O and Si_GW. VASP's warning from BRMIX comes once, as a charged cell's run starts from neutral atoms' densities, and is harmless there. Where mixing didn't settle, a run went on by direct minimisation, and any error from FEXCP is that first try's.", "known_errors": "Against measurements, this study's HSE06 values (r²SCAN's at metals) were off on average by 0.32 eV (28.4%) in 55 shifts of atoms at interfaces or defects (with the right sign in 50 of the 51 of 0.3 eV or more), 0.33 eV (12.1%) in 16 shifts between layers (with the right sign in 16 of the 16 of 0.3 eV or more) and 0.42 eV (42% of a typical shift of 1 eV) in 38 lines counted from another element's or from a metal's Fermi level. Our marks are 25% with nine right signs in ten for each of the first two groups, and 0.5 eV for the third. By those, the first misses. Without GeO₂'s values, whose miss led us to change Ge's PAW file, the first group was 0.29 eV (26.6%) off, and the first misses. 49 more measured values have no calculated one. A measured peak's assignment to a bonding is itself often inferred, and some were measured on another shell, as Ga's and Ge's 3d. Of the shifts in the first two groups, Ge's 5 were 0.70 eV (39%) off, too small; Si's 36 were 0.20 eV (10.8%) off. As a test of the frozen core, HSE06's shifts between gas molecules were set against all-electron ΔSCF in PySCF: Ge 2p was, on average over 4 shifts, 0.04 eV (1%) too large; Si 2p was, on average over 5 shifts, 0.26 eV (12%) too large. In r²SCAN, a cell of twice the area moved six shifts in three clean stacks by up to 0.04 eV (4% of a shift of 1 eV), and a 4 × 4 mesh of k-points by up to 0.01. A shift between two layers includes this model's interface dipole. Its error can only be judged from the band offsets, which have the functional's own error too. Over this study's defects the size checks average 0.02, 0.03 and 0.07 eV at charges 0, ±1 and ±2 (about 9, 3 and 6% of the initial-state changes), though far-reaching forms have none. At ±3 and ±4, where few have one, the correction for the defect's images averages 0.4 eV (25%). No higher charge has one, so those are the least sure. ", "notes": ["The Fermi levels given are this cell's. With the changes of HSE06's energies in a cell of twice the area, another charge is the lowest over 22% of the gap.", "An unpaired electron splits the lines of the atoms that it lies on, and the values are of the mean.", "No value is given where it wasn't run, as r²SCAN's hole had drawn electrons into an empty level. That is so in HSE06 for Si80 in charge 0 and Si80 in charge −1.", "No value is given where the hole pulls an empty level under the filled ones, and draws electrons into it, which sudden photoemission need not do. That is so in r²SCAN and PBEsol for Si80 in charge 0 and Si80 in charge −1."], "conventions": "A shift is positive where the binding energy is higher, and counts from a layer's mean line in the clean stack: Ge 2p and Si 2p from that of the Si₀.₇₅Ge₀.₂₅. A mean line is that of the layer's regular inner atoms, with their mean initial state and the mean screening of up to three of them. A shift's initial-state part is that of the core's Kohn–Sham level in the ground state, and its final-state part is the rest, which comes from how the hole is screened. Each binding energy is calculated as a difference from the same line in a gas, and put on an absolute scale by the measured Si 2p at 107.3 eV in SiH₄ (as given in Ozaki, arXiv:1607.05544, 2016). A shift uses no measured value. The valence edge of Si₀.₇₅Ge₀.₂₅ is its bulk's, at the layer's middle in the clean stack, in each functional's own bands, and a crystal's includes spin–orbit coupling. Its distance from this cell's last filled level is our DFT code's, with r²SCAN's for PBEsol. A measurement from the Fermi level is higher by that level's height over the edge. An IAO charge is an atom's charge in our DFT code's intrinsic atomic orbitals, in HSE06, without the hole. Atoms keep their numbers in the clean stack. A depth counts from the plane that divides two layers, which an interface's own atoms can lie on either side of. Both interfaces are strained Si₀.₇₅Ge₀.₂₅(001) under SiO₂. Added atoms follow the last. A change is an atom's binding energy with the defect, less its own in the clean stack. Places in Å count from the defect's centre, with z across the layers. A size check is what a cell of twice the area, relaxed again, would add to a line's initial-state part, going by the potential at that atom in our DFT code's HSE06. The values don't include it.", "mean_lines_of_the_clean_stack": [{"line": "Si 2p", "layer": "Si₀.₇₅Ge₀.₂₅", "inner_atoms": 56, "of_which_a_hole_counts_in_the_mean": 1, "shift_eV": "the zero", "Si 2p binding energy from the valence edge of Si₀.₇₅Ge₀.₂₅, eV": {"HSE06": 99.41, "r²SCAN": 99.53, "PBEsol": 99.84}, "standard_deviation_of_their_initial_state_shifts_in_PBEsol_eV": 0.09, "slope_of_the_layer's_initial_state_shifts_along_z_in_PBEsol_eV_per_nm": -0.04, "part of the line that is screening by the other layers, in the continuum model, eV": 0.02}, {"line": "Ge 2p", "layer": "Si₀.₇₅Ge₀.₂₅", "inner_atoms": 16, "of_which_a_hole_counts_in_the_mean": 1, "shift_eV": "the zero", "Ge 2p binding energy from the valence edge of Si₀.₇₅Ge₀.₂₅, less that of gaseous GeH₄ from the vacuum, eV": {"HSE06": -7.94, "r²SCAN": -7.82, "PBEsol": -7.57}, "standard_deviation_of_their_initial_state_shifts_in_PBEsol_eV": 0.03, "slope_of_the_layer's_initial_state_shifts_along_z_in_PBEsol_eV_per_nm": -0.04, "part of the line that is screening by the other layers, in the continuum model, eV": 0.03}, {"line": "Si 2p", "layer": "amorphous SiO₂", "inner_atoms": 17, "of_which_a_hole_counts_in_the_mean": 3, "shift_eV": {"HSE06": 4.19, "r²SCAN": 4.3, "PBEsol": 3.9}, "Si 2p binding energy from the valence edge of Si₀.₇₅Ge₀.₂₅, eV": {"HSE06": 103.6, "r²SCAN": 103.83, "PBEsol": 103.75}, "standard_deviation_of_their_initial_state_shifts_in_PBEsol_eV": 0.22, "slope_of_the_layer's_initial_state_shifts_along_z_in_PBEsol_eV_per_nm": 0.67, "part of the line that is screening by the other layers, in the continuum model, eV": -0.24}], "the_same_atoms_in_the_clean_stack": [{"atom": "Ge63", "place": "7.7 Å into the Si₀.₇₅Ge₀.₂₅ from interface 1", "bonds_angstrom": {"Si53": 2.38, "Si66": 2.384, "Si52": 2.39, "Ge71": 2.426}, "iao_charge": -0.07, "Ge 2p shift, eV": {"HSE06": 0.0, "r²SCAN": 0.0, "PBEsol": 0.0}, "parts_of_PBEsol's_shift_eV": {"initial_state": 0.0, "final_state": 0.0}}, {"atom": "Si80", "place": "4.9 Å into the Si₀.₇₅Ge₀.₂₅ from interface 1", "bonds_angstrom": {"Si85": 2.344, "Si70": 2.354, "Si88": 2.355, "Ge71": 2.399}, "iao_charge": 0.03, "Si 2p shift, eV": {"HSE06": 0.05, "r²SCAN": 0.04, "PBEsol": 0.04}, "parts_of_PBEsol's_shift_eV": {"initial_state": 0.03, "final_state": 0.01}}, {"atom": "Si66", "place": "6.3 Å into the Si₀.₇₅Ge₀.₂₅ from interface 1", "bonds_angstrom": {"Si76": 2.334, "Si77": 2.352, "Si58": 2.359, "Ge63": 2.384}, "iao_charge": 0.02, "Si 2p shift, eV": {"HSE06": -0.02, "r²SCAN": -0.02, "PBEsol": -0.02}, "parts_of_PBEsol's_shift_eV": {"initial_state": -0.03, "final_state": 0.01}}], "with_the_defect": [{"charge": "0", "net_spin_moment_mu_B": 0, "Fermi levels at which our DFT code's HSE06 has it lowest of the charges that stayed at the defect, in eV over the valence edge of Si₀.₇₅Ge₀.₂₅ where that layer comes nearest, in a gap of 0.91 eV": [0.0, 0.36], "place": "6.3 Å into the Si₀.₇₅Ge₀.₂₅ from interface 1", "atoms_with_a_hole": [{"atom": "Ge63", "which": "2.0 Å from the defect's centre", "place": "7.3 Å into the Si₀.₇₅Ge₀.₂₅ from interface 1", "bonds_angstrom": {"Si66": 2.397, "Si53": 2.408, "Si52": 2.551}, "bond_angles_degrees": [98, 99, 106], "iao_charge": -0.12, "Ge 2p shift, eV": {"HSE06": -0.19, "r²SCAN": -0.31, "PBEsol": -0.33}, "parts_of_PBEsol's_shift_eV": {"initial_state": -0.03, "final_state": -0.3}, "change_eV": {"HSE06": -0.18, "r²SCAN": -0.31, "PBEsol": -0.32}, "parts_of_PBEsol's_change_eV": {"initial_state": -0.02, "final_state": -0.3}, "size_check_eV": 0.15}, {"atom": "Si80", "which": "2.1 Å from the defect's centre", "place": "5.2 Å into the Si₀.₇₅Ge₀.₂₅ from interface 1", "bonds_angstrom": {"Si85": 2.342, "Si70": 2.357, "Si88": 2.47}, "bond_angles_degrees": [99, 103, 111], "iao_charge": 0.01, "size_check_eV": -0.11}, {"atom": "Si66", "which": "3.9 Å from the defect's centre", "place": "6.3 Å into the Si₀.₇₅Ge₀.₂₅ from interface 1", "bonds_angstrom": {"Si76": 2.321, "Si77": 2.337, "Si58": 2.359, "Ge63": 2.397}, "iao_charge": 0.01, "Si 2p shift, eV": {"HSE06": -0.25, "r²SCAN": -0.27, "PBEsol": -0.27}, "parts_of_PBEsol's_shift_eV": {"initial_state": -0.22, "final_state": -0.05}, "change_eV": {"HSE06": -0.23, "r²SCAN": -0.25, "PBEsol": -0.26}, "parts_of_PBEsol's_change_eV": {"initial_state": -0.19, "final_state": -0.07}, "size_check_eV": 0.1}], "near_atoms_angstrom": {"Si79": [-1.07, 1.42, 0.9], "Si64": [0.95, 1.38, -1.12], "Ge63": [-1.07, -1.4, -1.04], "Si80": [1.06, -1.48, 1.11], "Si84": [-2.49, 0.1, 2.39], "Si56": [2.44, 0.01, -2.58], "Si88": [2.47, -0.07, 2.57], "Si52": [-2.59, -0.03, -2.58], "Si72": [2.58, 2.66, -0.05], "Si87": [-0.09, 2.69, 2.63], "Si70": [2.64, -2.8, -0.03], "Si55": [-0.09, 2.75, -2.73], "Si85": [-0.05, -2.73, 2.75], "Si53": [-0.01, -2.76, -2.72], "Si68": [-2.77, 2.75, -0.05], "Si66": [-2.73, -2.79, -0.01], "Si75": [3.91, 1.27, 1.28]}, "PBEsol's initial-state changes of the near atoms' lines, with no hole, eV": {"Si79 2p": 0.53, "Si64 2p": 0.29, "Ge63 2p": -0.02, "Si80 2p": 0.4, "Si84 2p": 0.19, "Si56 2p": 0.26, "Si88 2p": 0.15, "Si52 2p": 0.19, "Si72 2p": -0.17, "Si87 2p": -0.05, "Si70 2p": -0.01, "Si55 2p": -0.11, "Si85 2p": -0.08, "Si53 2p": -0.09, "Si68 2p": -0.01, "Si66 2p": -0.19, "Si75 2p": -0.09}}, {"charge": "−1", "net_spin_moment_mu_B": 1, "hirshfeld_spins_in_dft's_HSE06": {"Si80": 0.45}, "Fermi levels at which our DFT code's HSE06 has it lowest of the charges that stayed at the defect, in eV over the valence edge of Si₀.₇₅Ge₀.₂₅ where that layer comes nearest, in a gap of 0.91 eV": [0.37, 0.75], "place": "6.3 Å into the Si₀.₇₅Ge₀.₂₅ from interface 1", "atoms_with_a_hole": [{"atom": "Ge63", "which": "2.1 Å from the defect's centre", "place": "7.4 Å into the Si₀.₇₅Ge₀.₂₅ from interface 1", "bonds_angstrom": {"Si66": 2.394, "Si52": 2.436, "Si53": 2.473}, "bond_angles_degrees": [98, 99, 105], "iao_charge": -0.22, "Ge 2p shift, eV": {"HSE06": -0.84, "r²SCAN": -0.85, "PBEsol": -0.75}, "parts_of_PBEsol's_shift_eV": {"initial_state": -0.6, "final_state": -0.15}, "change_eV": {"HSE06": -0.84, "r²SCAN": -0.85, "PBEsol": -0.75}, "parts_of_PBEsol's_change_eV": {"initial_state": -0.59, "final_state": -0.16}, "size_check_eV": -0.08}, {"atom": "Si80", "which": "2.4 Å from the defect's centre", "place": "4.9 Å into the Si₀.₇₅Ge₀.₂₅ from interface 1", "bonds_angstrom": {"Si85": 2.325, "Si88": 2.342, "Si70": 2.346}, "bond_angles_degrees": [108, 111, 111], "iao_charge": -0.04, "size_check_eV": -0.14}, {"atom": "Si66", "which": "3.9 Å from the defect's centre", "place": "6.3 Å into the Si₀.₇₅Ge₀.₂₅ from interface 1", "bonds_angstrom": {"Si76": 2.316, "Si58": 2.345, "Si77": 2.359, "Ge63": 2.394}, "iao_charge": 0.0, "Si 2p shift, eV": {"HSE06": -0.61, "r²SCAN": -0.59, "PBEsol": -0.53}, "parts_of_PBEsol's_shift_eV": {"initial_state": -0.51, "final_state": -0.02}, "change_eV": {"HSE06": -0.59, "r²SCAN": -0.58, "PBEsol": -0.51}, "parts_of_PBEsol's_change_eV": {"initial_state": -0.48, "final_state": -0.03}, "size_check_eV": 0.12}], "near_atoms_angstrom": {"Si79": [-1.03, 1.09, 0.72], "Si64": [1.01, 1.35, -1.14], "Ge63": [-1.34, -1.12, -1.07], "Si80": [1.36, -1.43, 1.4], "Si84": [-2.5, 0.05, 2.4], "Si87": [-0.07, 2.51, 2.5], "Si56": [2.47, 0.03, -2.6], "Si53": [-0.1, -2.6, -2.62], "Si72": [2.61, 2.65, -0.06], "Si68": [-2.7, 2.63, -0.08], "Si88": [2.68, -0.05, 2.76], "Si55": [-0.08, 2.73, -2.73], "Si70": [2.69, -2.79, 0.02], "Si52": [-2.77, -0.02, -2.71], "Si66": [-2.75, -2.76, -0.04], "Si85": [0.02, -2.73, 2.78], "Si75": [3.96, 1.28, 1.29]}, "PBEsol's initial-state changes of the near atoms' lines, with no hole, eV": {"Si79 2p": 0.53, "Si64 2p": -0.25, "Ge63 2p": -0.59, "Si80 2p": -0.35, "Si84 2p": -0.17, "Si87 2p": -0.23, "Si56 2p": -0.04, "Si53 2p": -0.14, "Si72 2p": -0.43, "Si68 2p": -0.16, "Si88 2p": -0.32, "Si55 2p": -0.35, "Si70 2p": -0.21, "Si52 2p": -0.41, "Si66 2p": -0.48, "Si85 2p": -0.34, "Si75 2p": -0.3}}, {"charge": "−2", "net_spin_moment_mu_B": 0, "Fermi levels at which our DFT code's HSE06 has it lowest of the charges that stayed at the defect, in eV over the valence edge of Si₀.₇₅Ge₀.₂₅ where that layer comes nearest, in a gap of 0.91 eV": [0.75, 0.91], "place": "6.3 Å into the Si₀.₇₅Ge₀.₂₅ from interface 1", "new_bonds_angstrom": {"Ge63–Si79": 2.7}, "atoms_with_a_hole": [{"atom": "Ge63", "which": "2.1 Å from the defect's centre", "place": "7.4 Å into the Si₀.₇₅Ge₀.₂₅ from interface 1", "bonds_angstrom": {"Si66": 2.41, "Si52": 2.413, "Si53": 2.461, "Si79": 2.698}, "iao_charge": -0.2, "Ge 2p shift, eV": {"HSE06": -1.1, "r²SCAN": -1.09, "PBEsol": -0.95}, "parts_of_PBEsol's_shift_eV": {"initial_state": -0.87, "final_state": -0.08}, "change_eV": {"HSE06": -1.09, "r²SCAN": -1.08, "PBEsol": -0.95}, "parts_of_PBEsol's_change_eV": {"initial_state": -0.86, "final_state": -0.09}, "size_check_eV": 0.02}, {"atom": "Si80", "which": "2.1 Å from the defect's centre", "place": "4.9 Å into the Si₀.₇₅Ge₀.₂₅ from interface 1", "bonds_angstrom": {"Si85": 2.337, "Si88": 2.35, "Si70": 2.443}, "bond_angles_degrees": [101, 102, 104], "iao_charge": -0.14, "Si 2p shift, eV": {"HSE06": -1.14, "r²SCAN": -1.12, "PBEsol": -0.94}, "parts_of_PBEsol's_shift_eV": {"initial_state": -0.72, "final_state": -0.22}, "change_eV": {"HSE06": -1.19, "r²SCAN": -1.17, "PBEsol": -0.98}, "parts_of_PBEsol's_change_eV": {"initial_state": -0.75, "final_state": -0.23}, "size_check_eV": -0.14}, {"atom": "Si66", "which": "3.9 Å from the defect's centre", "place": "6.3 Å into the Si₀.₇₅Ge₀.₂₅ from interface 1", "bonds_angstrom": {"Si76": 2.318, "Si58": 2.351, "Si77": 2.368, "Ge63": 2.41}, "iao_charge": -0.01, "Si 2p shift, eV": {"HSE06": -0.86, "r²SCAN": -0.83, "PBEsol": -0.72}, "parts_of_PBEsol's_shift_eV": {"initial_state": -0.71, "final_state": -0.01}, "change_eV": {"HSE06": -0.84, "r²SCAN": -0.82, "PBEsol": -0.71}, "parts_of_PBEsol's_change_eV": {"initial_state": -0.68, "final_state": -0.03}, "size_check_eV": 0.02}], "near_atoms_angstrom": {"Si79": [-0.82, 0.82, 0.69], "Si64": [1.01, 1.33, -1.21], "Ge63": [-1.37, -1.09, -1.14], "Si80": [1.12, -1.17, 1.38], "Si84": [-2.46, 0.04, 2.41], "Si87": [-0.07, 2.45, 2.49], "Si68": [-2.59, 2.51, -0.04], "Si56": [2.49, 0.04, -2.63], "Si72": [2.59, 2.63, -0.07], "Si70": [2.56, -2.65, 0.09], "Si53": [-0.11, -2.59, -2.63], "Si88": [2.66, -0.08, 2.78], "Si66": [-2.74, -2.74, -0.04], "Si85": [0.05, -2.71, 2.78], "Si55": [-0.08, 2.74, -2.76], "Si52": [-2.81, -0.01, -2.74], "Si75": [3.94, 1.27, 1.3]}, "PBEsol's initial-state changes of the near atoms' lines, with no hole, eV": {"Si79 2p": 0.41, "Si64 2p": -0.67, "Ge63 2p": -0.86, "Si80 2p": -0.75, "Si84 2p": -0.55, "Si87 2p": -0.59, "Si68 2p": -0.43, "Si56 2p": -0.33, "Si72 2p": -0.65, "Si70 2p": -0.3, "Si53 2p": -0.37, "Si88 2p": -0.68, "Si66 2p": -0.68, "Si85 2p": -0.67, "Si55 2p": -0.63, "Si52 2p": -0.69, "Si75 2p": -0.52}}], "agreement_of_the_functionals_on_the_changes": {"margin": 0.1, "all methods": {"on_each_atom's_sign": {"agree": 7, "disagree": 0}, "on_each_pair's_order": {"agree": 18, "disagree": 0, "too_close_to_tell": 3}}, "r²SCAN against HSE06": {"on_each_atom's_sign": {"agree": 7, "disagree": 0}, "on_each_pair's_order": {"agree": 18, "disagree": 0, "too_close_to_tell": 3}, "mean_difference": -0.0143, "mean_absolute_difference_as_percent_of_the_mean_size": 4.4, "mean_absolute_difference_in_changes_between_atoms_as_percent_of_their_mean_size": 11.0}, "PBEsol against HSE06": {"on_each_atom's_sign": {"agree": 7, "disagree": 0}, "on_each_pair's_order": {"agree": 18, "disagree": 0, "too_close_to_tell": 3}, "mean_difference": 0.0686, "mean_absolute_difference_as_percent_of_the_mean_size": 16.5, "mean_absolute_difference_in_changes_between_atoms_as_percent_of_their_mean_size": 28.8}}, "median minutes for one hole on 32 CPUs, with each functional starting from the last one's orbitals": {"PBEsol": 3.5, "r²SCAN": 4.8, "HSE06": 18.9}, "run_times": ["single points of the ground state in VASP, in PBEsol, then r²SCAN, then HSE06, 4 runs (207 to 208 atoms): 1,767 to 4,002 s each on 32 vCPUs (AMD EPYC).", "single points with a core hole in VASP, in PBEsol, then r²SCAN, then HSE06, 14 runs (207 to 208 atoms): 1,120 to 3,327 s each on 32 vCPUs (AMD EPYC, Intel Xeon).", "single points with a core hole in VASP, in PBEsol, then r²SCAN, 2 runs (207 atoms): 501 to 508 s each on 32 vCPUs (AMD EPYC)."]}